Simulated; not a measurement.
{"formula": "Mn(BH4)2", "space_group": "P-4n2", "property": "Bader charges", "method": {"name": "r²SCAN, with Bader's analysis of the density", "program": "our DFT code", "known_error": "In our tests on over 100 crystals, our DFT code's and VASP's mean charges of an element differed by 0.01 e in the median, and by about 0.3 e at most, in perchlorates, where our DFT code's match a calculation with all the electrons."}, "notes": ["A Bader charge is not an oxidation state: in a salt it's usually smaller, and in an alloy it also counts how the atoms share the space.", "Our own script averages the atoms' charges, and gives any maximum of the density on a bond between two like atoms of a non-metal or metalloid to those atoms.", "The remaining notes are on the crystal's structure and ground state.", "The measured crystal that matches it was made under high pressure, and may be only metastable at normal pressure.", "A real form can lie above another if it is made at high pressure or temperature. DFT can also misrank two forms, as r²SCAN puts rutile above anatase, and hcp Co above bcc.", "r²SCAN can choose the wrong magnetic order, or give one to a crystal that really has none."], "caution": "The crystal's structure or ground state is in some doubt; see the notes after the results.", "structure": {"cell": {"a": 5.552, "c": 5.908}, "sites": [["Mn", "2a", 0, 0, 0], ["B", "4f", 0.2503, 0.2497, 0.25], ["H", "8i", 0.0356, 0.2188, 0.2848], ["H", "8i", 0.1411, 0.6714, 0.9149]], "relaxed_in": "r²SCAN", "starting_structure": "a measured one from the Crystallography Open Database"}, "values": {"mean_charges_e": {"Mn": 1.39, "B": 1.77, "H": -0.62}, "mean_basin_volumes_Å3": {"Mn": 12.3, "B": 3.7, "H": 8.9}}, "ground_state": {"method": "r²SCAN", "program": "our DFT code", "energy_above_hull_meV_per_atom": 6, "magnetic_order": "antiferromagnetic"}, "notes_on_the_results": {"notes": ["The remaining notes are on the crystal's structure and ground state.", "The crystal lies 6 meV per atom above another structure of this formula, one from the Materials Project in space group I4_1/acd.", "Without a U, the gap in r²SCAN of a compound with moments on an open d shell can be several times too narrow."]}, "run_times": {"this_property": ["Our DFT code, r²SCAN single point with Bader charges (22 atoms, 200 k-points, spin-polarised): 16 s on 16 vCPUs (AMD EPYC)."]}}